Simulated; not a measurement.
{"formula": "Ca4AsI5", "space_group": "C2/m", "property": "relaxed structure and formation energy", "method": {"name": "r²SCAN+rVV10", "program": "our DFT code"}, "notes": ["A learned potential took the relaxation's first steps, and DFT finished it. No distortion of lower symmetry was looked for, except any that an order of spins or orbitals brings, so the crystal may be unstable against one.", "The values with spin–orbit coupling rest on a further run, with no atom moved. All the others leave it out. In our tests on six compounds, our DFT code and VASP differed by 0.01 eV per atom on average in the coupling's effect on the formation energy.", "The hull is built from a list of measured and predicted phases of these elements, in the same method. Most of those were relaxed by a learned potential and then loosely by DFT, which in a few left the potential's cell as it was.", "A label such as Ca1 counts that element's sites, in the structure's order.", "The formation energy is relative to fcc Ca, grey As and solid I₂.", "Our list of phases has no other structure of this formula, so none was compared.", "The gap of a halide in r²SCAN+rVV10 is typically 25 to 35% too narrow, by our tests."], "values": {"formation_energy_eV_per_atom": -1.782, "energy_above_hull_meV_per_atom": 8, "cohesive_energy_eV_per_atom": 3.7, "band_gap_eV": 2.25, "gap_is_direct": false, "least_direct_gap_eV": 2.3, "density_g_per_cm3": 4.04, "volume_Å3_per_atom": 35.74, "magnetic_order": "none", "formation_energy_with_spin_orbit_eV_per_atom": -1.768, "band_gap_with_spin_orbit_eV": 2.21, "least_direct_gap_with_spin_orbit_eV": 2.27, "dimensions_of_bonding": 3, "is_polar": false, "nearest_neighbours_Å": {"Ca–As": 2.9, "Ca–I": 3.1}, "neighbours": {"Ca1": "1 As at 2.90 Å and 5 I (2 at 3.10, 2 at 3.18 and 1 at 3.27 Å) [CaAsI₅ octahedron, angles 84 to 96°]", "Ca2": "2 As at 2.94 Å and 4 I (1 at 3.13, 1 at 3.23 and 2 at 3.25 Å) [CaAs₂I₄ octahedron, angles 85 to 96°]", "As": "6 Ca (2 at 2.90 and 4 at 2.94 Å)", "I1": "4 Ca at 3.25 Å", "I2": "4 Ca (2 at 3.18, 1 at 3.23 and 1 at 3.27 Å)", "I3": "3 Ca (2 at 3.10 and 1 at 3.13 Å)"}, "shortest_distances_of_other_pairs_Å": {"Ca–Ca": 3.93}, "lowest_mixture_of_other_formulas": [{"formula": "Ca3AsI3", "space_group": "I4_132", "share_of_atoms": 0.7, "formation_energy_eV_per_atom": -1.765, "structure_is_from": "the Materials Project"}, {"formula": "CaI2", "space_group": "P-3m1", "share_of_atoms": 0.3, "formation_energy_eV_per_atom": -1.849, "structure_is_from": "the Materials Project"}], "energy_above_that_mixture_meV_per_atom": 8}, "structure": {"cell": {"a": 19.235, "b": 4.385, "c": 8.723, "beta": 103.72}, "sites": [["Ca", "4i", 0.1551, 0, 0.0865], ["Ca", "4i", 0.4978, 0, 0.7738], ["As", "2a", 0, 0, 0], ["I", "2c", 0, 0, 0.5], ["I", "4i", 0.3302, 0, 0.1672], ["I", "4i", 0.3307, 0, 0.6575]], "relaxed_in": "r²SCAN+rVV10", "before_relaxation": {"source": "a calculated one from the Alexandria database", "space_group": "C2/m", "cell": {"a": 19.584, "b": 4.439, "c": 8.903, "beta": 102.92}, "sites": [["Ca", "4i", 0.153, 0, 0.0838], ["Ca", "4i", 0.4991, 0, 0.7764], ["As", "2a", 0, 0, 0], ["I", "2c", 0, 0, 0.5], ["I", "4i", 0.3297, 0, 0.1623], ["I", "4i", 0.3342, 0, 0.6662]]}}, "notes_on_the_results": {"notes": ["Through its 1 As and 5 I, Ca1 shares edges with 8 Ca, and corners with 2 Ca (Ca–As/I–Ca 177 to 180°). Through its 2 As and 4 I, Ca2 shares edges with 8 Ca, and corners with 5 Ca (Ca–As/I–Ca 177 to 180°).", "The relaxed crystal is itself among the listed phases, one from Alexandria.", "No moments survive from a start with parallel spins.", "The band gap is indirect, from Γ to the zone-boundary point k = (0.5, 0.5, 0). The least direct gap lies at the zone-boundary point k = (1, 0, 0). Here k is in the reciprocal axes of the conventional cell."], "on_the_method": {"known_error": "On compounds with a large volume per atom in our tests, it missed measured formation enthalpies by 0.06 eV per atom and volumes by 1.7% on average. Its competing phases and elements may have used any of our builds. Put on one zero, their energies agreed within 0.13 meV per atom in nine of ten, but about one magnetic run in fifty ended in another state."}}, "run_times": {"relaxation_and_ground_state": ["The learned potential PET-MAD, first guess at the structure, which DFT may not use (10 atoms): 13 s on 4 vCPUs (Intel Xeon).", "Our DFT code, r²SCAN+rVV10 single point, 2 runs (10 atoms): 12 s (25 k-points) and 21 s (24 k-points, spin-polarised) on 4 vCPUs (Intel Xeon).", "Our DFT code, r²SCAN+rVV10 relaxation, 2 runs (10 atoms): 7 s (24 k-points, 6 steps) and 7 s (120 k-points, 2 steps) on 16 vCPUs (AMD EPYC).", "Our DFT code, r²SCAN+rVV10 single point with band energies, 2 runs (10 atoms, 36 k-points): 7 s (bands at 32 k-points) and 8 s (bands at 64 k-points) on 16 vCPUs (AMD EPYC).", "Our DFT code, r²SCAN+rVV10+SOC single point with band energies (10 atoms, 25 k-points, bands at 10 k-points): 10 s on 16 vCPUs (AMD EPYC).", "Together these used 13 vCPU-minutes."]}}